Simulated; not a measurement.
{"formula": "RhSn2", "space_group": "I4/mcm", "property": "relaxed structure and ground state", "method": {"name": "OFR2", "program": "VASP 6.6.1", "in_general": "The crystal is relaxed with density functional theory in VASP, a plane-wave PAW code, using OFR2, a meta-GGA functional that takes the density's Laplacian in place of the orbitals' kinetic energy, with spin. DFT starts from a learned potential's guess (PET-MAD or PET-OMat) where that lies near the starting structure, and from the starting structure too where the guess goes far. A few collinear magnetic orders are tried wherever a moment survives, and the relaxation keeps the starting symmetry unless such an order lowers it. All this is at 0 K, for perfectly ordered crystals, without zero-point energy, spin–orbit coupling, a Hubbard U or long-range dispersion forces. VASP gives the energies, forces and stresses, and our own optimiser moves the atoms and the cell, with the stress corrected for the finite cutoff. In our tests 14 of 17 magnets with up to four atoms gave a result, for 4 to 38 core-hours each, and most larger ones hadn't after three hours on 16 CPUs. Its stress missed its energy's slope by enough to move the volumes of elemental H, Mn and Fe by 4 to 5%, and its forces on Zr were noisy by up to 0.08 eV/Å. Two elements that it doesn't take here converged in it to energies that seem too low by over 0.1 eV per atom, and a compound could do the same.", "caveats": ["In our tests this functional took one or more elements, which it isn't run on, to energies that seem too low by over 0.1 eV per atom. A compound could do the same."]}, "structure": {"cell": {"a": 6.401, "c": 5.691}, "sites": [["Rh", "4a", 0, 0, 0.25], ["Sn", "8h", 0.1622, 0.6622, 0]], "relaxed_in": "OFR2", "starting_structure": "a measured one from the Crystallography Open Database", "before_relaxation": {"space_group": "I4/mcm", "cell": {"a": 6.41, "c": 5.656}, "sites": [["Rh", "4a", 0, 0, 0.25], ["Sn", "8h", 0.1605, 0.6605, 0]]}}, "values": {"volume_Å3_per_atom": 19.43, "density_g_per_cm3": 9.7, "formation_energy_eV_per_atom": -0.376, "band_gap_eV": 0.0, "magnetic_order": "none"}, "measured": ["Measured at an unlisted temperature: a = 6.410 Å and c = 5.656 Å (Havinga et al., Journal of the Less-Common Metals 27, 169, 1972; COD 1523795). The relaxed volume is 0.3% larger. In the measured cell, the relaxed fractional coordinates put every atom within 0.02 Å of its measured place."], "notes_on_the_results": {"notes": ["Relaxed RhSn₂: space group I4/mcm, 6 atoms in the primitive cell, 19.43 Å³ per atom, 9.70 g/cm³", "Neighbours: Rh has 8 Sn at 2.79 Å and 2 Rh at 2.85 Å. Sn has 4 Rh at 2.79 Å and 11 Sn at 2.94 to 3.52 Å.", "Formation energy: −0.376 eV per atom, from fcc Rh (space group Fm-3m) and grey Sn (space group Fd-3m).", "Magnetism: no moments. No lower state came from starting with parallel spins.", "Band gap (OFR2): none, so it is a metal. The density of states at the Fermi level, averaged over about 0.1 eV, is 0.41 per eV per atom."]}, "run_times": {"this_calculation": ["VASP, OFR2 single point, 4 runs (6 atoms): from 95 s (45 k-points, spin-polarised, light settings) to 3.1 min (192 k-points, spin-polarised, light settings) on 4 vCPUs (AMD EPYC), summing to 9.6 min.", "The learned potential PET-OMat, finite-difference Hessian to precondition DFT's relaxation, 2 runs (6 atoms): 7 to 8 s each on 4 vCPUs.", "VASP, OFR2 relaxation, 2 runs (6 atoms, 3 steps): 1.9 min (192 k-points) and 3.5 min (360 k-points) on 16 vCPUs.", "VASP, OFR2 single point with band energies (6 atoms, 360 k-points, bands at 94 k-points): 3.5 min on 16 vCPUs (AMD EPYC).", "Together these used 3.0 vCPU-hours."]}}